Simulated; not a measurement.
{"formula": "Ba3Ti2O6", "space_group": "I4/mmm", "property": "magnetic moments under pressure", "method": {"name": "r²SCAN+U (U = 1.4 eV on Ti), from cells of slightly less and more volume with the shape and atoms relaxed, at 0 K", "program": "dft", "known_error": "In our tests of r²SCAN on three strongly magnetic metals, the net moment's fall with pressure was within 12% of the measured one in two of them, but three times too small in YFe₂, and in 29 crystals whose d ln m/d ln V was 1 or more, another meta-GGA found no magnetic order in half, and typically differed by a factor of two in the rest."}, "notes": ["The remaining notes are on the crystal's structure and ground state.", "r²SCAN+U can choose the wrong magnetic order, or give one to a crystal that really has none.", "A U can give moments to a compound with one d electron that really has none, as it does the metal SrVO₃, and VO₂, whose ions really pair."], "caution": "Some of these results are doubtful; see the notes after them.", "structure": {"cell": {"a": 4.019, "c": 21.571}, "sites": [["Ba", "2a", 0, 0, 0], ["Ba", "4e", 0, 0, 0.1819], ["Ti", "4e", 0, 0, 0.3992], ["O", "4e", 0, 0, 0.3107], ["O", "8g", 0, 0.5, 0.0922]], "relaxed_in": "r²SCAN+U (U = 1.4 eV on Ti)", "starting_structure": "a calculated one from the Alexandria database"}, "values": {"log_moment_slope_with_log_volume": null, "hydrostatic_bulk_modulus_GPa": 97.7}, "ground_state": {"method": "r²SCAN+U", "program": "dft", "energy_above_hull_meV_per_atom": 58, "magnetic_order": "ferromagnetic", "kind_of_order_is_decided_in_this_method": false}, "notes_on_the_results": {"notes": ["With 2% less and more volume (steps of 0.02 in ln V), and the shape and atoms relaxed, in the same magnetic order, the pressure changes by +2.15 and −1.76 GPa, which is a bulk modulus of 97.7 GPa. Each 1% of volume changes a by 0.28% and c by 0.44%.", "The integral of the spin density's size, which is 0.13 μB per atom, changes by −2.01% when squeezed and by +9.37% when stretched. Those make no single slope, as where the spin state changes. The squeezed side alone gives a d ln m/d ln V of 1.00 and the stretched side 4.69, and neither counts as a result.", "Its elastic constants didn't settle whether the structure is mechanically stable, and these results are for it with its symmetry kept.", "The remaining notes are on the crystal's structure and ground state.", "The lowest calculated mixture of competing phases rests on the fitted energy of Ti, with which that metal's compounds are usually off by 0.1 eV for each of its atoms, and seldom by over 0.3. Alloys and other metal-rich compounds of Ti are left out in r²SCAN+U, and one of them might lower the mixture.", "The magnetic order is undecided, since the lowest states are too close to rank with confidence.", "The crystal comes out as a metal with its U, which suits insulators: a U favours moments, and an order of charges or orbitals that would open a gap can be missed."]}, "run_times": {"this_property": ["r²SCAN+U relaxation in a fixed cell, 7 runs (11 atoms, 576 k-points, spin-polarised): from 27 s (4 steps) to 37 s (5 steps) on 16 vCPUs (AMD EPYC), summing to 3.6 min."]}}